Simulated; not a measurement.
{"formula": "Hg3CdCl8", "space_group": "R-3m", "property": "refractive index and optical absorption", "method": {"name": "r²SCAN+rVV10 by independent particles, moved to HSE06's gap, without excitons, local fields, phonons or spin–orbit coupling", "program": "dft", "known_error": "In our tests on 54 crystals with direct gaps over 1.2 eV, it missed the refractive index measured below the gap by 3% on average, while Abbe numbers were about a quarter too high, and absorption near the edge was often only half the measured."}, "notes": ["Local fields would lower the index and the absorption most for light polarised perpendicular to its layers. In our tests on four layered semiconductors, that index less the one within the layers was 0.2 to 0.6 too high, so a large birefringence may be half the real one, and a small one many times too small or of the wrong sign. If p, d or f levels of Hg form a band edge, spin–orbit coupling mixes them, which can brighten a weak or forbidden transition, though not one that parity forbids, and can shrink the spread between polarisations.", "The onsets share the error of HSE06's gap. In our tests on 31 oxides and halides of Zn, Cd, Ga, In, Ge, Sn or Sb, HSE06's gap was nearly always narrower than the measured one, by 0.55 eV on average.", "The remaining notes are on the crystal's structure and ground state.", "The gap of a halide in r²SCAN+rVV10 is typically 25 to 35% too narrow, by our tests."], "structure": {"cell": {"a": 7.77, "c": 17.376}, "sites": [["Hg", "9d", 0.5, 0, 0.5], ["Cd", "3b", 0, 0, 0.5], ["Cl", "6c", 0, 0, 0.2506], ["Cl", "18h", 0.164, 0.836, 0.5836]], "relaxed_in": "r²SCAN+rVV10", "starting_structure": "a calculated one from the Alexandria database"}, "values": {"refractive_index_at_long_wavelengths": 1.98, "electronic_permittivity": 3.93, "refractive_index_at_589_nm": 2.04, "refractive_index_at_589_nm_by_polarisation": {"across c": 2.06, "along c": 2.0}, "birefringence_at_long_wavelengths": 0.055, "birefringence_at_589_nm": 0.057, "abbe_number": 24, "onset_of_direct_absorption_at_1_per_μm_eV": 3.99, "onset_above_band_gap_eV": 0.58, "onset_of_direct_absorption_at_10_per_μm_eV": 4.57, "direct_absorption_at_589_nm_per_μm": 0, "efficiency_of_an_ideal_solar_cell_0.5_μm_thick_by_direct_absorption_percent": 0.2}, "ground_state": {"method": "r²SCAN+rVV10", "program": "dft", "energy_above_hull_meV_per_atom": 21, "magnetic_order": "none"}, "notes_on_the_results": {"notes": ["Every transition is moved up by 0.84 eV, which makes the least direct gap 3.41 eV, as in HSE06. That is also its band gap.", "The transition across r²SCAN+rVV10's least direct gap, at Γ, is forbidden or nearly so: its Kane energy 2|p|²/m is under 0.01 eV. The first transition at that point whose mean Kane energy is 1 eV or more lies 0.59 eV higher.", "Direct absorption that is under 1 per μm, but can still matter in a thick piece, begins at the least direct gap of 3.41 eV.", "Some polarisation reaches 1 per μm at 3.89 eV, and at 4.19 eV all of them do, a spread of 0.30 eV. By axis, it is first reached at 4.19 eV across c and 3.89 eV along c.", "Up to 10 eV, the mean ε₂, smoothed by 0.1 eV, has peaks of 6.2 at 6.2 eV, 3.9 at 7.3 eV and 4.3 at 8.7 eV.", "The remaining notes are on the crystal's structure and ground state.", "The crystal's relaxation began in space group C2/m with 12 atoms in the primitive cell, and ended within 0.03 Å of the higher symmetry of space group R-3m."]}, "run_times": {"this_property": ["HSE06 single point with band energies (12 atoms, 36 k-points, bands at 4 k-points): 29 s on 16 vCPUs (Intel Xeon).", "r²SCAN+rVV10 single point with independent-particle optics (12 atoms, 60 k-points, 124 bands, k·p interpolation between the k-points): 1.9 min on 4 vCPUs (Intel Xeon).", "r²SCAN+rVV10 single point with independent-particle optics (12 atoms, 60 k-points, 1 k-point for the optics, 25 empty bands): 50 s on 4 vCPUs (Intel Xeon).", "Together these used 18 vCPU-minutes."]}}